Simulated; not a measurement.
{"material": "amorphous La₀.₈Al₀.₂O₁.₅ on 4H-SiC", "family": "amorphous insulators on GaN and silicon carbide", "design": {"channel": "4H-SiC", "host": "La", "guest": "Al", "share": 0.2, "nitrogen": 0}, "what": "one periodic stack of amorphous La₀.₈Al₀.₂O₁.₅ and 4H-SiC(0001), with two interfaces", "formula": "Al7La29C120H24O66Si120", "method": "Quenched from the melt with the learned potential PET-MAD, and partly relaxed in r²SCAN with the channel's inner planes held. The barriers use this stack's line-up, HSE06 edges for the channel, and dielectric-dependent PBE0 edges for the vibrating glass. The channel is two mirrored halves, whose backs are capped with hydrogen and face each other across a gap.", "check_against_measurements": {"summary": "Barriers for holes were compared with 18 photoemission values from three groups, mostly of simple oxides on GaN. A change of insulator within one group's values was 0.63 eV off, against 1.03 eV for predicting no change, but among the metal oxides alone it was hardly better than predicting no change. Barriers for electrons failed the same check (1.6 eV off, no better than no change), and oxynitrides, the interface's own dipole and the other properties are unchecked.", "properties": {"barrier for holes": {"bar": "missed, with an error in a change of 0.63 eV, where 0.5 was allowed and predicting no change gives 1.03", "least_change_taken_as_resolved": "0.65 eV"}}, "failed": {"barrier for electrons": "an error in a change of 1.63 eV, against a bar of 0.50 and 1.60 for predicting no change"}}, "known_limit": "Against 12 measured cases on GaN and SiC, ten of this method's conduction edges were within about 0.8 eV, as often high as low. MgO's was about 3 eV too low, and that of an oxide of Al and Ti 1.5 eV too high. So a change in the barrier for electrons between insulators was no better than predicting none.", "caveats": ["By our own rule, a cell is partly crystallised if its cations' strongest Bragg peak is over half a perfect crystal's. Glassy ones have 0.15 to 0.4 of it, and some lie between.", "The hybrid's gaps of these glasses can miss those of real films by about 2 eV either way. Silica's is 9.9 eV against a measured 8.9 (Afanas'ev and Stesmans, 2000), and MgO's barriers on GaN are 2.3 eV for holes and 0.1 for electrons, against a measured 1.2 and 2.8 (Supardan and colleagues, 2019)."], "quench_ps": 13.8, "partly_crystallised": false, "strongest_bragg_peak_of_the_cations": 0.396, "barriers_ev": {"electrons": 0.96, "holes": 1.391}, "r2scan_gap_at_one_k_point_ev": 1.337, "largest_force_left_ev_angstrom": 0.297, "structure_from_learned_potential": {"lattice_angstrom": [[9.228, 5.328, 0.0], [-9.228, 5.328, 0.0], [0.0, 0.0, 46.723]], "sites_fractional": [["Si", 0.9961, 0.4948, 0.5867], ["Si", 0.1649, 0.8319, 0.5886], ["Si", 0.0001, 0.0025, 0.5878], ["Si", 0.1634, 0.3296, 0.5865], ["Si", 0.3345, 0.6645, 0.5882], ["Si", 0.3325, 0.1683, 0.5873], ["Si", 0.5036, 0.5003, 0.586], ["Si", 0.669, 0.8315, 0.5866], ["Si", 0.5025, 0.9951, 0.5868], ["Si", 0.6656, 0.3328, 0.5861], ["Si", 0.8357, 0.668, 0.5837], ["Si", 0.8333, 0.1659, 0.5831], ["C", 0.1664, 0.6647, 0.5744], ["C", 0.3343, 0.999, 0.5746], ["C", 0.166, 0.1655, 0.573], ["C", 0.3339, 0.4981, 0.574], ["C", 0.5002, 0.8293, 0.5732], ["C", 0.4998, 0.3326, 0.5726], ["C", 0.6672, 0.6662, 0.5719], ["C", 0.8332, 0.9984, 0.5725], ["C", 0.665, 0.1661, 0.5729], ["C", 0.8326, 0.4978, 0.5722], ["C", 0.0025, 0.8365, 0.5731], ["C", 0.0004, 0.333, 0.5719], ["Si", 0.1668, 0.6666, 0.5335], ["Si", 0.3332, 0.9996, 0.5335], ["Si", 0.1664, 0.1662, 0.5329], ["Si", 0.3334, 0.4998, 0.5331], ["Si", 0.4995, 0.8322, 0.5329], ["Si", 0.4998, 0.3331, 0.5326], ["Si", 0.6663, 0.6666, 0.5321], ["Si", 0.8335, 0.9999, 0.5324], ["Si", 0.6663, 0.1666, 0.5324], ["Si", 0.8332, 0.4994, 0.5323], ["Si", 0.0011, 0.8346, 0.5328], ["Si", 1.0, 0.3332, 0.5321], ["C", 0.1667, 0.5, 0.5193], ["C", 0.3333, 0.8333, 0.5193], ["C", 0.1667, 1.0, 0.5193], ["C", 0.3333, 0.3333, 0.5193], ["C", 0.5, 0.6667, 0.5193], ["C", 0.5, 0.1667, 0.5193], ["C", 0.6667, 0.5, 0.5193], ["C", 0.8333, 0.8333, 0.5193], ["C", 0.6667, 1.0, 0.5193], ["C", 0.8333, 0.3333, 0.5193], ["C", 0.0, 0.6667, 0.5193], ["C", 0.0, 0.1667, 0.5193], ["Si", 0.1667, 0.5, 0.4787], ["Si", 0.3333, 0.8333, 0.4787], ["Si", 0.1667, 1.0, 0.4787], ["Si", 0.3333, 0.3333, 0.4787], ["Si", 0.5, 0.6667, 0.4787], ["Si", 0.5, 0.1667, 0.4787], ["Si", 0.6667, 0.5, 0.4787], ["Si", 0.8333, 0.8333, 0.4787], ["Si", 0.6667, 1.0, 0.4787], ["Si", 0.8333, 0.3333, 0.4787], ["Si", 0.0, 0.6667, 0.4787], ["Si", 0.0, 0.1667, 0.4787], ["C", 0.1667, 0.6667, 0.4652], ["C", 0.3333, 0.0, 0.4652], ["C", 0.1667, 0.1667, 0.4652], ["C", 0.3333, 0.5, 0.4652], ["C", 0.5, 0.8333, 0.4652], ["C", 0.5, 0.3333, 0.4652], ["C", 0.6667, 0.6667, 0.4652], ["C", 0.8333, 0.0, 0.4652], ["C", 0.6667, 0.1667, 0.4652], ["C", 0.8333, 0.5, 0.4652], ["C", 0.0, 0.8333, 0.4652], ["C", 0.0, 0.3333, 0.4652], ["Si", 0.1667, 0.6667, 0.4248], ["Si", 0.3333, 0.0, 0.4248], ["Si", 0.1667, 0.1667, 0.4248], ["Si", 0.3333, 0.5, 0.4248], ["Si", 0.5, 0.8333, 0.4248], ["Si", 0.5, 0.3333, 0.4248], ["Si", 0.6667, 0.6667, 0.4248], ["Si", 0.8333, 0.0, 0.4248], ["Si", 0.6667, 0.1667, 0.4248], ["Si", 0.8333, 0.5, 0.4248], ["Si", 0.0, 0.8333, 0.4248], ["Si", 0.0, 0.3333, 0.4248], ["C", 1.0, 0.5, 0.4115], ["C", 0.1667, 0.8333, 0.4115], ["C", 0.0, 0.0, 0.4115], ["C", 0.1667, 0.3333, 0.4115], ["C", 0.3333, 0.6667, 0.4115], ["C", 0.3333, 0.1667, 0.4115], ["C", 0.5, 0.5, 0.4115], ["C", 0.6667, 0.8333, 0.4115], ["C", 0.5, 1.0, 0.4115], ["C", 0.6667, 0.3333, 0.4115], ["C", 0.8333, 0.6667, 0.4115], ["C", 0.8333, 0.1667, 0.4115], ["Si", 1.0, 0.5, 0.371], ["Si", 0.1667, 0.8333, 0.371], ["Si", 0.0, 0.0, 0.371], ["Si", 0.1667, 0.3333, 0.371], ["Si", 0.3333, 0.6667, 0.371], ["Si", 0.3333, 0.1667, 0.371], ["Si", 0.5, 0.5, 0.371], ["Si", 0.6667, 0.8333, 0.371], ["Si", 0.5, 1.0, 0.371], ["Si", 0.6667, 0.3333, 0.371], ["Si", 0.8333, 0.6667, 0.371], ["Si", 0.8333, 0.1667, 0.371], ["C", 0.1667, 0.6667, 0.3575], ["C", 0.3333, 0.0, 0.3575], ["C", 0.1667, 0.1667, 0.3575], ["C", 0.3333, 0.5, 0.3575], ["C", 0.5, 0.8333, 0.3575], ["C", 0.5, 0.3333, 0.3575], ["C", 0.6667, 0.6667, 0.3575], ["C", 0.8333, 0.0, 0.3575], ["C", 0.6667, 0.1667, 0.3575], ["C", 0.8333, 0.5, 0.3575], ["C", 0.0, 0.8333, 0.3575], ["C", 0.0, 0.3333, 0.3575], ["H", 0.1667, 0.6667, 0.3346], ["H", 0.3333, 0.0, 0.3346], ["H", 0.1667, 0.1667, 0.3346], ["H", 0.3333, 0.5, 0.3346], ["H", 0.5, 0.8333, 0.3346], ["H", 0.5, 0.3333, 0.3346], ["H", 0.6667, 0.6667, 0.3346], ["H", 0.8333, 0.0, 0.3346], ["H", 0.6667, 0.1667, 0.3346], ["H", 0.8333, 0.5, 0.3346], ["H", 0.0, 0.8333, 0.3346], ["H", 0.0, 0.3333, 0.3346], ["Si", 0.0003, 0.5018, 0.9999], ["Si", 0.1619, 0.8354, 0.0002], ["Si", 0.9992, 0.0049, 0.0004], ["Si", 0.168, 0.3355, 0.0037], ["Si", 0.3347, 0.6681, 0.9979], ["Si", 0.3317, 0.1675, 0.9996], ["Si", 0.5008, 0.4983, 0.9993], ["Si", 0.67, 0.8428, 0.9995], ["Si", 0.4981, 0.0019, 0.9982], ["Si", 0.6668, 0.3346, 0.9981], ["Si", 0.8314, 0.6692, 0.0008], ["Si", 0.8405, 0.1728, 0.9986], ["C", 0.1682, 0.6695, 0.0124], ["C", 0.3315, 0.0003, 0.013], ["C", 0.1665, 0.168, 0.0142], ["C", 0.3365, 0.504, 0.0132], ["C", 0.4988, 0.8353, 0.0125], ["C", 0.5004, 0.333, 0.0133], ["C", 0.6649, 0.6697, 0.0129], ["C", 0.8353, 0.0059, 0.0138], ["C", 0.6685, 0.168, 0.0118], ["C", 0.8329, 0.5018, 0.013], ["C", 0.9978, 0.8361, 0.0143], ["C", 0.0013, 0.3374, 0.0143], ["Si", 0.1674, 0.6674, 0.0534], ["Si", 0.3334, 0.0, 0.0535], ["Si", 0.1666, 0.1668, 0.0543], ["Si", 0.334, 0.5009, 0.0539], ["Si", 0.4995, 0.8337, 0.0532], ["Si", 0.5004, 0.3332, 0.0535], ["Si", 0.6662, 0.6672, 0.0535], ["Si", 0.8334, 0.001, 0.0539], ["Si", 0.6669, 0.1667, 0.0529], ["Si", 0.8329, 0.4999, 0.0536], ["Si", 0.9996, 0.8338, 0.0542], ["Si", 0.9999, 0.3337, 0.0544], ["C", 0.1667, 0.5, 0.0672], ["C", 0.3333, 0.8333, 0.0672], ["C", 0.1667, 1.0, 0.0672], ["C", 0.3333, 0.3333, 0.0672], ["C", 0.5, 0.6667, 0.0672], ["C", 0.5, 0.1667, 0.0672], ["C", 0.6667, 0.5, 0.0672], ["C", 0.8333, 0.8333, 0.0672], ["C", 0.6667, 1.0, 0.0672], ["C", 0.8333, 0.3333, 0.0672], ["C", 0.0, 0.6667, 0.0672], ["C", 0.0, 0.1667, 0.0672], ["Si", 0.1667, 0.5, 0.1078], ["Si", 0.3333, 0.8333, 0.1078], ["Si", 0.1667, 1.0, 0.1078], ["Si", 0.3333, 0.3333, 0.1078], ["Si", 0.5, 0.6667, 0.1078], ["Si", 0.5, 0.1667, 0.1078], ["Si", 0.6667, 0.5, 0.1078], ["Si", 0.8333, 0.8333, 0.1078], ["Si", 0.6667, 1.0, 0.1078], ["Si", 0.8333, 0.3333, 0.1078], ["Si", 0.0, 0.6667, 0.1078], ["Si", 0.0, 0.1667, 0.1078], ["C", 0.1667, 0.6667, 0.1213], ["C", 0.3333, 0.0, 0.1213], ["C", 0.1667, 0.1667, 0.1213], ["C", 0.3333, 0.5, 0.1213], ["C", 0.5, 0.8333, 0.1213], ["C", 0.5, 0.3333, 0.1213], ["C", 0.6667, 0.6667, 0.1213], ["C", 0.8333, 0.0, 0.1213], ["C", 0.6667, 0.1667, 0.1213], ["C", 0.8333, 0.5, 0.1213], ["C", 0.0, 0.8333, 0.1213], ["C", 0.0, 0.3333, 0.1213], ["Si", 0.1667, 0.6667, 0.1617], ["Si", 0.3333, 0.0, 0.1617], ["Si", 0.1667, 0.1667, 0.1617], ["Si", 0.3333, 0.5, 0.1617], ["Si", 0.5, 0.8333, 0.1617], ["Si", 0.5, 0.3333, 0.1617], ["Si", 0.6667, 0.6667, 0.1617], ["Si", 0.8333, 0.0, 0.1617], ["Si", 0.6667, 0.1667, 0.1617], ["Si", 0.8333, 0.5, 0.1617], ["Si", 0.0, 0.8333, 0.1617], ["Si", 0.0, 0.3333, 0.1617], ["C", 1.0, 0.5, 0.175], ["C", 0.1667, 0.8333, 0.175], ["C", 0.0, 0.0, 0.175], ["C", 0.1667, 0.3333, 0.175], ["C", 0.3333, 0.6667, 0.175], ["C", 0.3333, 0.1667, 0.175], ["C", 0.5, 0.5, 0.175], ["C", 0.6667, 0.8333, 0.175], ["C", 0.5, 1.0, 0.175], ["C", 0.6667, 0.3333, 0.175], ["C", 0.8333, 0.6667, 0.175], ["C", 0.8333, 0.1667, 0.175], ["Si", 1.0, 0.5, 0.2156], ["Si", 0.1667, 0.8333, 0.2156], ["Si", 0.0, 0.0, 0.2156], ["Si", 0.1667, 0.3333, 0.2156], ["Si", 0.3333, 0.6667, 0.2156], ["Si", 0.3333, 0.1667, 0.2156], ["Si", 0.5, 0.5, 0.2156], ["Si", 0.6667, 0.8333, 0.2156], ["Si", 0.5, 1.0, 0.2156], ["Si", 0.6667, 0.3333, 0.2156], ["Si", 0.8333, 0.6667, 0.2156], ["Si", 0.8333, 0.1667, 0.2156], ["C", 0.1667, 0.6667, 0.2291], ["C", 0.3333, 0.0, 0.2291], ["C", 0.1667, 0.1667, 0.2291], ["C", 0.3333, 0.5, 0.2291], ["C", 0.5, 0.8333, 0.2291], ["C", 0.5, 0.3333, 0.2291], ["C", 0.6667, 0.6667, 0.2291], ["C", 0.8333, 0.0, 0.2291], ["C", 0.6667, 0.1667, 0.2291], ["C", 0.8333, 0.5, 0.2291], ["C", 0.0, 0.8333, 0.2291], ["C", 0.0, 0.3333, 0.2291], ["H", 0.1667, 0.6667, 0.252], ["H", 0.3333, 0.0, 0.252], ["H", 0.1667, 0.1667, 0.252], ["H", 0.3333, 0.5, 0.252], ["H", 0.5, 0.8333, 0.252], ["H", 0.5, 0.3333, 0.252], ["H", 0.6667, 0.6667, 0.252], ["H", 0.8333, 0.0, 0.252], ["H", 0.6667, 0.1667, 0.252], ["H", 0.8333, 0.5, 0.252], ["H", 0.0, 0.8333, 0.252], ["H", 0.0, 0.3333, 0.252], ["O", 0.7523, 0.572, 0.6685], ["La", 0.5247, 0.5999, 0.7321], ["La", 0.8407, 0.7605, 0.8702], ["O", 0.6689, 0.3389, 0.9633], ["O", 0.9725, 0.8919, 0.7719], ["O", 0.6799, 0.8309, 0.621], ["La", 0.7176, 0.3905, 0.7028], ["O", 0.2224, 0.2861, 0.7991], ["O", 0.3356, 0.0535, 0.9048], ["La", 0.8708, 0.529, 0.929], ["O", 0.326, 0.5404, 0.8534], ["O", 0.1542, 0.8243, 0.6233], ["O", 0.6616, 0.3413, 0.6214], ["O", 0.6805, 0.1133, 0.767], ["La", 0.9651, 0.6987, 0.7408], ["O", 0.9998, 0.002, 0.9655], ["O", 0.4284, 0.6092, 0.6839], ["La", 0.9064, 0.1959, 0.6486], ["La", 0.1077, 0.5609, 0.8651], ["O", 0.9828, 0.194, 0.7444], ["La", 0.9482, 0.1664, 0.8574], ["O", 0.6775, 0.3109, 0.9094], ["La", 0.3786, 0.2247, 0.8234], ["O", 0.3598, 0.4527, 0.9111], ["O", 0.2855, 0.0283, 0.7893], ["O", 0.5998, 0.6713, 0.8819], ["O", 0.5156, 0.2177, 0.7292], ["O", 0.6329, 0.8462, 0.7419], ["Al", 0.2389, 0.8842, 0.7013], ["La", 0.4374, 0.9456, 0.7702], ["O", 0.6413, 0.3655, 0.8101], ["O", 0.119, 0.5955, 0.9147], ["O", 0.9913, 0.0087, 0.6223], ["O", 0.7272, 0.1088, 0.877], ["O", 0.2393, 0.8425, 0.7371], ["O", 0.1361, 0.8325, 0.965], ["O", 0.9045, 0.3229, 0.832], ["O", 0.6786, 0.8635, 0.9651], ["O", 0.5241, 0.5046, 0.6214], ["O", 0.9508, 0.7958, 0.9153], ["La", 0.1525, 0.1301, 0.7619], ["Al", 0.2996, 0.9871, 0.8697], ["O", 0.3192, 0.1638, 0.9654], ["La", 0.5403, 0.8845, 0.8602], ["O", 0.7111, 0.1786, 0.6775], ["La", 0.5525, 0.686, 0.9335], ["La", 0.7627, 0.066, 0.7223], ["O", 0.7346, 0.5916, 0.7268], ["O", 0.3107, 0.577, 0.7537], ["La", 0.8382, 0.3394, 0.7846], ["La", 0.5455, 0.8241, 0.6591], ["O", 0.0017, 0.4932, 0.9653], ["La", 0.454, 0.1107, 0.6538], ["Al", 0.7139, 0.5494, 0.8003], ["O", 0.4896, 0.0014, 0.9633], ["La", 0.9193, 0.8316, 0.6582], ["O", 0.8389, 0.6834, 0.9655], ["La", 0.6882, 0.106, 0.9304], ["Al", 0.9865, 0.8485, 0.9507], ["O", 0.0231, 0.3224, 0.8942], ["La", 0.1304, 0.4238, 0.7244], ["La", 0.1418, 0.6374, 0.6537], ["Al", 0.3816, 0.2243, 0.7095], ["O", 0.3398, 0.6622, 0.6234], ["O", 0.8288, 0.6597, 0.6183], ["O", 0.4775, 0.369, 0.8649], ["O", 0.4625, 0.0811, 0.8486], ["O", 0.8129, 0.7037, 0.8224], ["O", 0.5857, 0.5925, 0.7853], ["O", 0.293, 0.3128, 0.7229], ["La", 0.3244, 0.5644, 0.8026], ["O", 0.9826, 0.4749, 0.6212], ["O", 0.7863, 0.9349, 0.841], ["La", 0.3246, 0.4002, 0.6567], ["O", 0.5209, 0.8685, 0.9109], ["O", 0.498, 0.4915, 0.9646], ["O", 0.3563, 0.867, 0.6767], ["O", 0.0904, 0.3899, 0.6747], ["La", 0.7331, 0.8523, 0.7935], ["La", 0.4513, 0.2816, 0.9282], ["O", 0.8677, 0.1897, 0.9641], ["O", 0.1617, 0.651, 0.8128], ["O", 0.5219, 0.9931, 0.6213], ["O", 0.9239, 0.4456, 0.7337], ["O", 0.2774, 0.8118, 0.8721], ["O", 0.5046, 0.8228, 0.8059], ["O", 0.3364, 0.1827, 0.6218], ["O", 0.2588, 0.055, 0.6943], ["O", 0.8804, 0.5593, 0.8732], ["Al", 0.435, 0.5012, 0.876], ["O", 0.1475, 0.322, 0.6208], ["La", 0.1366, 0.4061, 0.9369], ["La", 0.6932, 0.3088, 0.861], ["La", 0.0809, 0.8122, 0.8107], ["O", 0.3341, 0.6581, 0.9626], ["O", 0.4771, 0.3212, 0.6778], ["O", 0.0615, 0.7551, 0.6885], ["Al", 0.6834, 0.5066, 0.6355], ["La", 0.2955, 0.8339, 0.9279], ["O", 0.1573, 0.9872, 0.8492], ["O", 0.8733, 0.5743, 0.7826], ["O", 0.8164, 0.9709, 0.6769]]}, "structure_after_r2scan": {"lattice_angstrom": [[9.228, 5.328, 0.0], [-9.228, 5.328, 0.0], [0.0, 0.0, 46.723]], "sites_fractional": [["Si", 0.994, 0.4953, 0.5868], ["Si", 0.1666, 0.8313, 0.5898], ["Si", 0.0037, 0.0046, 0.5879], ["Si", 0.1667, 0.3318, 0.5864], ["Si", 0.3365, 0.6667, 0.5874], ["Si", 0.3332, 0.1679, 0.5879], ["Si", 0.5005, 0.5008, 0.5868], ["Si", 0.669, 0.8326, 0.5866], ["Si", 0.5066, 0.9964, 0.5869], ["Si", 0.6659, 0.3398, 0.5881], ["Si", 0.8353, 0.6675, 0.5852], ["Si", 0.8338, 0.1677, 0.5768], ["C", 0.166, 0.6643, 0.5747], ["C", 0.3363, 0.9991, 0.5753], ["C", 0.168, 0.1668, 0.573], ["C", 0.3338, 0.4996, 0.5736], ["C", 0.5021, 0.8313, 0.5727], ["C", 0.4992, 0.3336, 0.5734], ["C", 0.6671, 0.6664, 0.5727], ["C", 0.835, 0.0003, 0.5725], ["C", 0.6671, 0.1712, 0.5736], ["C", 0.8321, 0.4993, 0.5725], ["C", 0.0027, 0.8362, 0.5741], ["C", 0.0016, 0.3338, 0.5719], ["Si", 0.1664, 0.6668, 0.5337], ["Si", 0.3331, 0.999, 0.5339], ["Si", 0.1675, 0.1665, 0.533], ["Si", 0.334, 0.4998, 0.5331], ["Si", 0.4993, 0.832, 0.5328], ["Si", 0.4999, 0.3338, 0.5331], ["Si", 0.6659, 0.6661, 0.5327], ["Si", 0.8338, 0.9992, 0.5316], ["Si", 0.6657, 0.168, 0.5319], ["Si", 0.8327, 0.5, 0.5326], ["Si", 0.0015, 0.8344, 0.5334], ["Si", 0.0011, 0.3342, 0.5314], ["C", 0.1667, 0.5, 0.5193], ["C", 0.3333, 0.8333, 0.5193], ["C", 0.1667, 1.0, 0.5193], ["C", 0.3333, 0.3333, 0.5193], ["C", 0.5, 0.6667, 0.5193], ["C", 0.5, 0.1667, 0.5193], ["C", 0.6667, 0.5, 0.5193], ["C", 0.8333, 0.8333, 0.5193], ["C", 0.6667, 1.0, 0.5193], ["C", 0.8333, 0.3333, 0.5193], ["C", 0.0, 0.6667, 0.5193], ["C", 0.0, 0.1667, 0.5193], ["Si", 0.1667, 0.5, 0.4787], ["Si", 0.3333, 0.8333, 0.4787], ["Si", 0.1667, 1.0, 0.4787], ["Si", 0.3333, 0.3333, 0.4787], ["Si", 0.5, 0.6667, 0.4787], ["Si", 0.5, 0.1667, 0.4787], ["Si", 0.6667, 0.5, 0.4787], ["Si", 0.8333, 0.8333, 0.4787], ["Si", 0.6667, 1.0, 0.4787], ["Si", 0.8333, 0.3333, 0.4787], ["Si", 0.0, 0.6667, 0.4787], ["Si", 0.0, 0.1667, 0.4787], ["C", 0.1667, 0.6667, 0.4652], ["C", 0.3333, 0.0, 0.4652], ["C", 0.1667, 0.1667, 0.4652], ["C", 0.3333, 0.5, 0.4652], ["C", 0.5, 0.8333, 0.4652], ["C", 0.5, 0.3333, 0.4652], ["C", 0.6667, 0.6667, 0.4652], ["C", 0.8333, 0.0, 0.4652], ["C", 0.6667, 0.1667, 0.4652], ["C", 0.8333, 0.5, 0.4652], ["C", 0.0, 0.8333, 0.4652], ["C", 0.0, 0.3333, 0.4652], ["Si", 0.1667, 0.6667, 0.4248], ["Si", 0.3333, 0.0, 0.4248], ["Si", 0.1667, 0.1667, 0.4248], ["Si", 0.3333, 0.5, 0.4248], ["Si", 0.5, 0.8333, 0.4248], ["Si", 0.5, 0.3333, 0.4248], ["Si", 0.6667, 0.6667, 0.4248], ["Si", 0.8333, 0.0, 0.4248], ["Si", 0.6667, 0.1667, 0.4248], ["Si", 0.8333, 0.5, 0.4248], ["Si", 0.0, 0.8333, 0.4248], ["Si", 0.0, 0.3333, 0.4248], ["C", 1.0, 0.5, 0.4115], ["C", 0.1667, 0.8333, 0.4115], ["C", 0.0, 0.0, 0.4115], ["C", 0.1667, 0.3333, 0.4115], ["C", 0.3333, 0.6667, 0.4115], ["C", 0.3333, 0.1667, 0.4115], ["C", 0.5, 0.5, 0.4115], ["C", 0.6667, 0.8333, 0.4115], ["C", 0.5, 1.0, 0.4115], ["C", 0.6667, 0.3333, 0.4115], ["C", 0.8333, 0.6667, 0.4115], ["C", 0.8333, 0.1667, 0.4115], ["Si", 1.0, 0.5, 0.371], ["Si", 0.1667, 0.8333, 0.371], ["Si", 0.0, 0.0, 0.371], ["Si", 0.1667, 0.3333, 0.371], ["Si", 0.3333, 0.6667, 0.371], ["Si", 0.3333, 0.1667, 0.371], ["Si", 0.5, 0.5, 0.371], ["Si", 0.6667, 0.8333, 0.371], ["Si", 0.5, 1.0, 0.371], ["Si", 0.6667, 0.3333, 0.371], ["Si", 0.8333, 0.6667, 0.371], ["Si", 0.8333, 0.1667, 0.371], ["C", 0.1667, 0.6667, 0.3575], ["C", 0.3333, 0.0, 0.3575], ["C", 0.1667, 0.1667, 0.3575], ["C", 0.3333, 0.5, 0.3575], ["C", 0.5, 0.8333, 0.3575], ["C", 0.5, 0.3333, 0.3575], ["C", 0.6667, 0.6667, 0.3575], ["C", 0.8333, 0.0, 0.3575], ["C", 0.6667, 0.1667, 0.3575], ["C", 0.8333, 0.5, 0.3575], ["C", 0.0, 0.8333, 0.3575], ["C", 0.0, 0.3333, 0.3575], ["H", 0.1667, 0.6667, 0.3346], ["H", 0.3333, 0.0, 0.3346], ["H", 0.1667, 0.1667, 0.3346], ["H", 0.3333, 0.5, 0.3346], ["H", 0.5, 0.8333, 0.3346], ["H", 0.5, 0.3333, 0.3346], ["H", 0.6667, 0.6667, 0.3346], ["H", 0.8333, 0.0, 0.3346], ["H", 0.6667, 0.1667, 0.3346], ["H", 0.8333, 0.5, 0.3346], ["H", 0.0, 0.8333, 0.3346], ["H", 0.0, 0.3333, 0.3346], ["Si", 0.0007, 0.5012, 0.0001], ["Si", 0.163, 0.8332, 0.0005], ["Si", 0.9957, 0.9981, 0.9999], ["Si", 0.1665, 0.3327, 0.0093], ["Si", 0.3335, 0.6662, 0.9982], ["Si", 0.3317, 0.1662, 0.9995], ["Si", 0.4993, 0.4936, 0.9996], ["Si", 0.668, 0.8394, 0.9992], ["Si", 0.497, 0.9997, 0.9977], ["Si", 0.666, 0.3336, 0.9981], ["Si", 0.8304, 0.6655, 0.0006], ["Si", 0.8386, 0.1683, 0.9986], ["C", 0.1681, 0.6678, 0.0128], ["C", 0.3316, 0.9996, 0.0129], ["C", 0.1639, 0.1642, 0.0139], ["C", 0.3345, 0.5005, 0.0134], ["C", 0.4982, 0.8335, 0.0124], ["C", 0.4994, 0.3302, 0.0137], ["C", 0.6638, 0.6669, 0.0126], ["C", 0.834, 0.0021, 0.0136], ["C", 0.6679, 0.1662, 0.0115], ["C", 0.8329, 0.4996, 0.0131], ["C", 0.9975, 0.833, 0.0142], ["C", 0.0, 0.3346, 0.0144], ["Si", 0.1673, 0.6676, 0.0534], ["Si", 0.3339, 1.0, 0.0533], ["Si", 0.166, 0.1652, 0.0548], ["Si", 0.3344, 0.5011, 0.0546], ["Si", 0.4993, 0.8338, 0.053], ["Si", 0.5007, 0.3325, 0.0535], ["Si", 0.6663, 0.6666, 0.0533], ["Si", 0.8327, 0.9998, 0.0536], ["Si", 0.6664, 0.1658, 0.0526], ["Si", 0.833, 0.5, 0.0534], ["Si", 0.999, 0.8329, 0.054], ["Si", 0.9989, 0.3332, 0.0549], ["C", 0.1667, 0.5, 0.0672], ["C", 0.3333, 0.8333, 0.0672], ["C", 0.1667, 1.0, 0.0672], ["C", 0.3333, 0.3333, 0.0672], ["C", 0.5, 0.6667, 0.0672], ["C", 0.5, 0.1667, 0.0672], ["C", 0.6667, 0.5, 0.0672], ["C", 0.8333, 0.8333, 0.0672], ["C", 0.6667, 1.0, 0.0672], ["C", 0.8333, 0.3333, 0.0672], ["C", 0.0, 0.6667, 0.0672], ["C", 0.0, 0.1667, 0.0672], ["Si", 0.1667, 0.5, 0.1078], ["Si", 0.3333, 0.8333, 0.1078], ["Si", 0.1667, 1.0, 0.1078], ["Si", 0.3333, 0.3333, 0.1078], ["Si", 0.5, 0.6667, 0.1078], ["Si", 0.5, 0.1667, 0.1078], ["Si", 0.6667, 0.5, 0.1078], ["Si", 0.8333, 0.8333, 0.1078], ["Si", 0.6667, 1.0, 0.1078], ["Si", 0.8333, 0.3333, 0.1078], ["Si", 0.0, 0.6667, 0.1078], ["Si", 0.0, 0.1667, 0.1078], ["C", 0.1667, 0.6667, 0.1213], ["C", 0.3333, 0.0, 0.1213], ["C", 0.1667, 0.1667, 0.1213], ["C", 0.3333, 0.5, 0.1213], ["C", 0.5, 0.8333, 0.1213], ["C", 0.5, 0.3333, 0.1213], ["C", 0.6667, 0.6667, 0.1213], ["C", 0.8333, 0.0, 0.1213], ["C", 0.6667, 0.1667, 0.1213], ["C", 0.8333, 0.5, 0.1213], ["C", 0.0, 0.8333, 0.1213], ["C", 0.0, 0.3333, 0.1213], ["Si", 0.1667, 0.6667, 0.1617], ["Si", 0.3333, 0.0, 0.1617], ["Si", 0.1667, 0.1667, 0.1617], ["Si", 0.3333, 0.5, 0.1617], ["Si", 0.5, 0.8333, 0.1617], ["Si", 0.5, 0.3333, 0.1617], ["Si", 0.6667, 0.6667, 0.1617], ["Si", 0.8333, 0.0, 0.1617], ["Si", 0.6667, 0.1667, 0.1617], ["Si", 0.8333, 0.5, 0.1617], ["Si", 0.0, 0.8333, 0.1617], ["Si", 0.0, 0.3333, 0.1617], ["C", 1.0, 0.5, 0.175], ["C", 0.1667, 0.8333, 0.175], ["C", 0.0, 0.0, 0.175], ["C", 0.1667, 0.3333, 0.175], ["C", 0.3333, 0.6667, 0.175], ["C", 0.3333, 0.1667, 0.175], ["C", 0.5, 0.5, 0.175], ["C", 0.6667, 0.8333, 0.175], ["C", 0.5, 1.0, 0.175], ["C", 0.6667, 0.3333, 0.175], ["C", 0.8333, 0.6667, 0.175], ["C", 0.8333, 0.1667, 0.175], ["Si", 1.0, 0.5, 0.2156], ["Si", 0.1667, 0.8333, 0.2156], ["Si", 0.0, 0.0, 0.2156], ["Si", 0.1667, 0.3333, 0.2156], ["Si", 0.3333, 0.6667, 0.2156], ["Si", 0.3333, 0.1667, 0.2156], ["Si", 0.5, 0.5, 0.2156], ["Si", 0.6667, 0.8333, 0.2156], ["Si", 0.5, 1.0, 0.2156], ["Si", 0.6667, 0.3333, 0.2156], ["Si", 0.8333, 0.6667, 0.2156], ["Si", 0.8333, 0.1667, 0.2156], ["C", 0.1667, 0.6667, 0.2291], ["C", 0.3333, 0.0, 0.2291], ["C", 0.1667, 0.1667, 0.2291], ["C", 0.3333, 0.5, 0.2291], ["C", 0.5, 0.8333, 0.2291], ["C", 0.5, 0.3333, 0.2291], ["C", 0.6667, 0.6667, 0.2291], ["C", 0.8333, 0.0, 0.2291], ["C", 0.6667, 0.1667, 0.2291], ["C", 0.8333, 0.5, 0.2291], ["C", 0.0, 0.8333, 0.2291], ["C", 0.0, 0.3333, 0.2291], ["H", 0.1667, 0.6667, 0.252], ["H", 0.3333, 0.0, 0.252], ["H", 0.1667, 0.1667, 0.252], ["H", 0.3333, 0.5, 0.252], ["H", 0.5, 0.8333, 0.252], ["H", 0.5, 0.3333, 0.252], ["H", 0.6667, 0.6667, 0.252], ["H", 0.8333, 0.0, 0.252], ["H", 0.6667, 0.1667, 0.252], ["H", 0.8333, 0.5, 0.252], ["H", 0.0, 0.8333, 0.252], ["H", 0.0, 0.3333, 0.252], ["O", 0.7054, 0.6223, 0.6698], ["La", 0.5309, 0.5779, 0.7278], ["La", 0.8594, 0.738, 0.8696], ["O", 0.6661, 0.3421, 0.9636], ["O", 0.9729, 0.8689, 0.7693], ["O", 0.6882, 0.8423, 0.6209], ["La", 0.6635, 0.2863, 0.7179], ["O", 0.2396, 0.2671, 0.8015], ["O", 0.3228, 0.0253, 0.9041], ["La", 0.868, 0.5077, 0.9291], ["O", 0.3621, 0.5498, 0.8533], ["O", 0.16, 0.8237, 0.6247], ["O", 0.6578, 0.3525, 0.6234], ["O", 0.6748, 0.1288, 0.7546], ["La", 0.9414, 0.6553, 0.7362], ["O", 0.9971, 0.9898, 0.9651], ["O", 0.374, 0.5617, 0.6828], ["La", 0.88, 0.1645, 0.6487], ["La", 0.1114, 0.5255, 0.8649], ["O", 0.9864, 0.1963, 0.7551], ["La", 0.9466, 0.1292, 0.8581], ["O", 0.6782, 0.2805, 0.9104], ["La", 0.3978, 0.2077, 0.8231], ["O", 0.3629, 0.4329, 0.9108], ["O", 0.2845, 0.9962, 0.7911], ["O", 0.6206, 0.6411, 0.8859], ["O", 0.4111, 0.1394, 0.7373], ["O", 0.6535, 0.82, 0.7397], ["Al", 0.2267, 0.8389, 0.6996], ["La", 0.4335, 0.9399, 0.7655], ["O", 0.6546, 0.3395, 0.8099], ["O", 0.118, 0.5625, 0.9146], ["O", 0.9954, 0.015, 0.6223], ["O", 0.727, 0.0763, 0.8779], ["O", 0.2246, 0.8, 0.7359], ["O", 0.141, 0.8276, 0.9654], ["O", 0.9081, 0.2892, 0.8334], ["O", 0.6757, 0.859, 0.9646], ["O", 0.5103, 0.5051, 0.6226], ["O", 0.9636, 0.7766, 0.9157], ["La", 0.1599, 0.1105, 0.764], ["Al", 0.2872, 0.9528, 0.8692], ["O", 0.3126, 0.165, 0.9656], ["La", 0.5313, 0.8533, 0.8592], ["O", 0.697, 0.1353, 0.6825], ["La", 0.5542, 0.6682, 0.9339], ["La", 0.7986, 0.0417, 0.7232], ["O", 0.6999, 0.5081, 0.7293], ["O", 0.3228, 0.5315, 0.7517], ["La", 0.875, 0.3267, 0.7848], ["La", 0.5411, 0.7774, 0.6589], ["O", 0.0053, 0.4879, 0.9658], ["La", 0.4348, 0.0739, 0.6531], ["Al", 0.723, 0.5207, 0.7989], ["O", 0.4873, 0.9977, 0.9627], ["La", 0.9462, 0.8346, 0.6575], ["O", 0.8383, 0.6761, 0.9653], ["La", 0.6877, 0.0742, 0.9301], ["Al", 0.9901, 0.8369, 0.9506], ["O", 0.0316, 0.2895, 0.8951], ["La", 0.1295, 0.4046, 0.7229], ["La", 0.1479, 0.5998, 0.653], ["Al", 0.3279, 0.1631, 0.7075], ["O", 0.3492, 0.67, 0.6224], ["O", 0.8269, 0.6553, 0.6199], ["O", 0.4792, 0.3439, 0.8654], ["O", 0.4549, 0.0493, 0.8495], ["O", 0.8224, 0.6732, 0.8216], ["O", 0.5939, 0.5657, 0.7852], ["O", 0.2286, 0.2472, 0.7146], ["La", 0.3366, 0.5433, 0.8014], ["O", 0.9744, 0.4665, 0.6208], ["O", 0.7813, 0.9002, 0.8411], ["La", 0.2995, 0.3487, 0.6578], ["O", 0.5126, 0.8405, 0.9106], ["O", 0.4877, 0.4801, 0.9653], ["O", 0.3597, 0.8393, 0.677], ["O", 0.0616, 0.3451, 0.674], ["La", 0.7359, 0.8181, 0.7937], ["La", 0.4495, 0.2561, 0.9272], ["O", 0.8709, 0.1853, 0.9643], ["O", 0.1454, 0.591, 0.8115], ["O", 0.5434, 0.0023, 0.6208], ["O", 0.9206, 0.4207, 0.7329], ["O", 0.2704, 0.7794, 0.8718], ["O", 0.5075, 0.8071, 0.8022], ["O", 0.3315, 0.1752, 0.6227], ["O", 0.2231, 0.9979, 0.6891], ["O", 0.8851, 0.5265, 0.8744], ["Al", 0.4496, 0.4852, 0.8764], ["O", 0.1499, 0.3306, 0.6206], ["La", 0.1391, 0.3854, 0.9367], ["La", 0.6991, 0.2797, 0.8617], ["La", 0.0834, 0.774, 0.808], ["O", 0.3333, 0.6495, 0.9633], ["O", 0.4645, 0.2726, 0.6825], ["O", 0.0543, 0.7033, 0.6864], ["Al", 0.6723, 0.5197, 0.6386], ["La", 0.2879, 0.8077, 0.9274], ["O", 0.1333, 0.9327, 0.8497], ["O", 0.8834, 0.5502, 0.7809], ["O", 0.8534, 0.9766, 0.6777]]}, "definitions": "The barrier for holes is the channel's valence edge less the insulator's, and that for electrons is the insulator's conduction edge less the channel's. By our own rule, the glass's valence edge passes over one filled level for every 20 anions, which in oxides usually puts it 0.2 to 0.7 eV under the highest, and with nitrogen can put it further. Its conduction edge passes over up to as many empty levels that are spread over fewer than ten atoms.", "run_times": ["r²SCAN and HSE06 on the channel's crystal (8 atoms): 8 s on 16 vCPUs (Intel Xeon).", "melt, quench and vibrations of the glass with PET-MAD, 6 runs (100 atoms): 1,351 to 2,062 s each on 4 vCPUs (AMD EPYC).", "r²SCAN relaxation of the glass in the DFT code, 6 runs (100 atoms): 191 to 629 s each on 16 vCPUs (AMD EPYC, Intel Xeon).", "levels of the glass in the DFT code, once with HSE06 and twice with dielectric-dependent PBE0, 6 runs (100 atoms): 270 to 634 s each on 16 vCPUs (AMD EPYC, Intel Xeon).", "melt and quench of the insulator on the channel with PET-MAD, 10 runs (270 atoms): 834 to 1,866 s each on 16 vCPUs (AMD EPYC, Intel Xeon).", "r²SCAN relaxation of the stack in the DFT code, 10 runs (366 atoms): 255 to 472 s each on 16 vCPUs (AMD EPYC, Intel Xeon)."]}